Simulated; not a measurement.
{"formula": "MgNb2O6", "space_group": "P2_1/c", "property": "orbital make-up of the electronic states", "method": {"name": "r²SCAN, with Löwdin's projections of the states", "program": "our DFT code", "known_error": "In our tests on 61 crystals, our DFT code and VASP agreed within 0.05 eV on a centre and 1 point on a share nine times in ten, but another choice of orbitals often changes a share by 10 to 60% of itself, and typically moves a centre by 0.1 eV, or by 0.3 for an early metal's d and 0.7 for a metal's p."}, "notes": ["Our DFT code projects the states on free atoms' orbitals, made orthogonal by Löwdin's method, and our own script averages over energy, so counts and shares are approximate.", "A shell's centre is the mean energy of the middle 80% of its filled states, over all its element's atoms, and its marks are the means around their 10% and 90% points. Its count includes its share of the bonds, so a formally empty shell has one too.", "What a shell has below the lowest energy that is counted, as in the 2s bands of N, O and F, is left out, so its count can be short.", "Energies are from the valence-band top, and states are counted down to −12 eV. A shell may have gaps between its marks, so its centre is a mean and needn't be a level. Weight in a distant band can pull a mark far out, and the centre too.", "The shares of the highest filled and the lowest empty state are means over any states that are degenerate with them. Those within 0.3 eV can differ, since a flatter band nearby can outweigh that state.", "The rest of the states lies in shells that aren't named, such as most elements' outer s, or in no orbital, as between the atoms. Most metals' empty p shells aren't projected on, so their neighbours' counts and shares take in part of that weight.", "The remaining notes are on the crystal's structure and ground state.", "In a wide-gap oxide of Ti, V, Nb, Ta, Mo or W, the gap in r²SCAN is typically 0 to 15% below the measured edge of absorption, by our tests."], "structure": {"cell": {"a": 5.229, "b": 4.779, "c": 9.949, "beta": 120.06}, "sites": [["Mg", "2a", 0, 0, 0], ["Nb", "4e", 0.3192, 0.0474, 0.8144], ["O", "4e", 0.0032, 0.2289, 0.1767], ["O", "4e", 0.3361, 0.1897, 0.9974], ["O", "4e", 0.3528, 0.7415, 0.6801]], "relaxed_in": "r²SCAN", "starting_structure": "a calculated one from the Alexandria database"}, "values": {"filled_shells": {"Nb 4d": {"electrons_per_atom": 2.5, "centre_eV": -3.45, "lower_mark_eV": -4.8, "upper_mark_eV": -1.4}, "O 2p": {"electrons_per_atom": 4.9, "centre_eV": -2.07, "lower_mark_eV": -4.3, "upper_mark_eV": -0.4}}, "shares_within_0.3_eV_of_the_valence_band_top_percent": {"O 2p": 96, "Nb 4d": 2, "the rest": 2}, "shares_within_0.3_eV_of_the_conduction_band_bottom_percent": {"Nb 4d": 84, "O 2p": 13, "the rest": 3}, "shares_of_the_highest_filled_state_percent": {"O 2p": 94, "Nb 4d": 4, "the rest": 2}, "shares_of_the_lowest_empty_state_percent": {"Nb 4d": 88, "O 2p": 10, "the rest": 3}}, "ground_state": {"method": "r²SCAN", "program": "our DFT code", "energy_above_hull_meV_per_atom": 81, "magnetic_order": "none"}, "notes_on_the_results": {"notes": ["The remaining notes are on the crystal's structure and ground state.", "The crystal lies 81 meV per atom above another structure of this formula, a measured one (COD 9012222) in space group Pbcn."]}, "run_times": {"this_property": ["Our DFT code, r²SCAN single point with density of states (18 atoms, 90 k-points, 924-point k-mesh for the density of states): 36 s on 16 vCPUs (AMD EPYC)."]}}